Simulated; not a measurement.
{"formula": "MgZn4(Se2O4)(Se2O5)2(SeO3)2", "space_group": "P1", "property": "electric field gradients and quadrupole couplings", "method": {"name": "r²SCAN", "program": "dft", "known_error": "In our tests on 74 crystals, 83 quadrupole couplings of various elements lay typically 10% from the measured ones, and within 25% four times in five, though small ones can be far off."}, "notes": ["The gradients are for atoms at rest. Vzz is the tensor's principal value of largest size. A coupling is the size of eQVzz/h, for the isotope's tabulated quadrupole moment Q (Stone, IAEA, INDC(NDS)-0833, 2021). A site's number counts its element's sites in the structure's order.", "The remaining notes are on the crystal's structure and ground state.", "The gap of an oxide of Zn, Cd, In or tetravalent Sn in r²SCAN is often half the real one."], "caution": "Some of these results are doubtful; see the notes after them.", "values": {"sites": {"Mg": {"Vzz_1e21_V_per_m2": -1.84, "asymmetry": 0.66, "isotope": "25Mg", "quadrupole_coupling_size_MHz": 8.86, "highest_NQR_line_MHz": 2.48}, "Zn1": {"Vzz_1e21_V_per_m2": 4.37, "asymmetry": 0.86, "Vzz_axis": "at 79° to its shortest bond (to O)", "isotope": "67Zn", "quadrupole_coupling_size_MHz": 12.9, "highest_NQR_line_MHz": 3.49}, "Zn2": {"Vzz_1e21_V_per_m2": -5.55, "asymmetry": 0.5, "Vzz_axis": "at 13° to its shortest bond (to O)", "isotope": "67Zn", "quadrupole_coupling_size_MHz": 16.4, "highest_NQR_line_MHz": 4.7}, "Zn3": {"Vzz_1e21_V_per_m2": 5.7, "asymmetry": 0.73, "Vzz_axis": "towards a neighbouring O", "isotope": "67Zn", "quadrupole_coupling_size_MHz": 16.8, "highest_NQR_line_MHz": 4.65}, "Zn4": {"Vzz_1e21_V_per_m2": -1.91, "asymmetry": 0.05, "Vzz_axis": "towards a neighbouring O", "isotope": "67Zn", "quadrupole_coupling_size_MHz": 5.64, "highest_NQR_line_MHz": 1.69}, "Se1": {"Vzz_1e21_V_per_m2": -91.4, "asymmetry": 0.33}, "Se2": {"Vzz_1e21_V_per_m2": -35.0, "asymmetry": 0.29}, "Se3": {"Vzz_1e21_V_per_m2": -37.8, "asymmetry": 0.57}, "Se4": {"Vzz_1e21_V_per_m2": -36.9, "asymmetry": 0.29}, "Se5": {"Vzz_1e21_V_per_m2": -34.1, "asymmetry": 0.3}, "Se6": {"Vzz_1e21_V_per_m2": -34.7, "asymmetry": 0.21}, "Se7": {"Vzz_1e21_V_per_m2": -36.9, "asymmetry": 0.55}, "Se8": {"Vzz_1e21_V_per_m2": -35.8, "asymmetry": 0.46}, "O1": {"Vzz_1e21_V_per_m2": 12.8, "asymmetry": 0.39, "isotope": "17O", "quadrupole_coupling_size_MHz": 7.91, "highest_NQR_line_MHz": 2.31}, "O2": {"Vzz_1e21_V_per_m2": 15.6, "asymmetry": 0.8, "isotope": "17O", "quadrupole_coupling_size_MHz": 9.63, "highest_NQR_line_MHz": 2.63}, "O3": {"Vzz_1e21_V_per_m2": 13.3, "asymmetry": 0.23, "isotope": "17O", "quadrupole_coupling_size_MHz": 8.25, "highest_NQR_line_MHz": 2.45}, "O4": {"Vzz_1e21_V_per_m2": 13.7, "asymmetry": 0.16, "isotope": "17O", "quadrupole_coupling_size_MHz": 8.5, "highest_NQR_line_MHz": 2.54}, "O5": {"Vzz_1e21_V_per_m2": 16.5, "asymmetry": 0.59, "isotope": "17O", "quadrupole_coupling_size_MHz": 10.2, "highest_NQR_line_MHz": 2.89}, "O6": {"Vzz_1e21_V_per_m2": 15.1, "asymmetry": 0.76, "isotope": "17O", "quadrupole_coupling_size_MHz": 9.37, "highest_NQR_line_MHz": 2.58}, "O7": {"Vzz_1e21_V_per_m2": 13.0, "asymmetry": 0.45, "isotope": "17O", "quadrupole_coupling_size_MHz": 8.02, "highest_NQR_line_MHz": 2.32}, "O8": {"Vzz_1e21_V_per_m2": 14.0, "asymmetry": 0.23, "isotope": "17O", "quadrupole_coupling_size_MHz": 8.69, "highest_NQR_line_MHz": 2.58}, "O9": {"Vzz_1e21_V_per_m2": 14.0, "asymmetry": 0.08, "isotope": "17O", "quadrupole_coupling_size_MHz": 8.66, "highest_NQR_line_MHz": 2.6}, "O10": {"Vzz_1e21_V_per_m2": 14.1, "asymmetry": 0.82, "isotope": "17O", "quadrupole_coupling_size_MHz": 8.72, "highest_NQR_line_MHz": 2.37}, "O11": {"Vzz_1e21_V_per_m2": 13.9, "asymmetry": 0.6, "isotope": "17O", "quadrupole_coupling_size_MHz": 8.58, "highest_NQR_line_MHz": 2.43}, "O12": {"Vzz_1e21_V_per_m2": 13.8, "asymmetry": 0.38, "isotope": "17O", "quadrupole_coupling_size_MHz": 8.53, "highest_NQR_line_MHz": 2.49}, "O13": {"Vzz_1e21_V_per_m2": 14.2, "asymmetry": 0.12, "isotope": "17O", "quadrupole_coupling_size_MHz": 8.8, "highest_NQR_line_MHz": 2.63}, "O14": {"Vzz_1e21_V_per_m2": 14.7, "asymmetry": 0.31, "isotope": "17O", "quadrupole_coupling_size_MHz": 9.13, "highest_NQR_line_MHz": 2.69}, "O15": {"Vzz_1e21_V_per_m2": 13.4, "asymmetry": 0.23, "isotope": "17O", "quadrupole_coupling_size_MHz": 8.32, "highest_NQR_line_MHz": 2.47}, "O16": {"Vzz_1e21_V_per_m2": 16.2, "asymmetry": 0.72, "isotope": "17O", "quadrupole_coupling_size_MHz": 10.0, "highest_NQR_line_MHz": 2.77}, "O17": {"Vzz_1e21_V_per_m2": 14.2, "asymmetry": 0.35, "isotope": "17O", "quadrupole_coupling_size_MHz": 8.77, "highest_NQR_line_MHz": 2.57}, "O18": {"Vzz_1e21_V_per_m2": 12.1, "asymmetry": 0.25, "isotope": "17O", "quadrupole_coupling_size_MHz": 7.51, "highest_NQR_line_MHz": 2.23}, "O19": {"Vzz_1e21_V_per_m2": 13.5, "asymmetry": 0.34, "isotope": "17O", "quadrupole_coupling_size_MHz": 8.38, "highest_NQR_line_MHz": 2.46}, "O20": {"Vzz_1e21_V_per_m2": 14.7, "asymmetry": 0.5, "isotope": "17O", "quadrupole_coupling_size_MHz": 9.1, "highest_NQR_line_MHz": 2.61}}}, "structure": {"cell": {"a": 6.217, "b": 6.722, "c": 10.71, "alpha": 90.59, "beta": 93.72, "gamma": 91.48}, "sites": [["Mg", "1a", 0.004, 0.0026, 0.0017], ["Zn", "1a", 0.2932, 0.6881, 0.4338], ["Zn", "1a", 0.3807, 0.234, 0.9439], ["Zn", "1a", 0.8057, 0.6764, 0.3019], ["Zn", "1a", 0.8302, 0.2355, 0.8029], ["Se", "1a", 0.0418, 0.0819, 0.2634], ["Se", "1a", 0.0534, 0.5406, 0.0561], ["Se", "1a", 0.0623, 0.818, 0.7239], ["Se", "1a", 0.5078, 0.5831, 0.7247], ["Se", "1a", 0.5235, 0.312, 0.2439], ["Se", "1a", 0.5512, 0.8511, 0.0378], ["Se", "1a", 0.5434, 0.0703, 0.5515], ["Se", "1a", 0.9908, 0.3252, 0.5324], ["O", "1a", 0.0395, 0.3237, 0.9568], ["O", "1a", 0.0949, 0.8301, 0.3019], ["O", "1a", 0.0914, 0.0295, 0.8154], ["O", "1a", 0.1729, 0.8849, 0.5945], ["O", "1a", 0.2883, 0.2112, 0.3217], ["O", "1a", 0.2946, 0.6877, 0.8076], ["O", "1a", 0.3185, 0.9837, 0.0443], ["O", "1a", 0.3806, 0.4994, 0.5932], ["O", "1a", 0.4268, 0.3819, 0.1033], ["O", "1a", 0.5172, 0.5352, 0.3218], ["O", "1a", 0.5342, 0.3705, 0.8146], ["O", "1a", 0.5628, 0.8621, 0.4655], ["O", "1a", 0.6691, 0.8868, 0.1834], ["O", "1a", 0.6819, 0.0457, 0.9627], ["O", "1a", 0.6993, 0.0186, 0.6813], ["O", "1a", 0.7294, 0.2303, 0.4708], ["O", "1a", 0.889, 0.4687, 0.1676], ["O", "1a", 0.9095, 0.7088, 0.971], ["O", "1a", 0.9152, 0.4193, 0.6689], ["O", "1a", 0.9976, 0.5299, 0.442]], "relaxed_in": "r²SCAN", "starting_structure": "a calculated one from the Materials Project"}, "ground_state": {"method": "r²SCAN", "program": "dft", "energy_above_hull_meV_per_atom": 96, "magnetic_order": "none"}, "notes_on_the_results": {"notes": ["Where the asymmetry is near 1, Vzz's sign and axis say little.", "The remaining notes are on the crystal's structure and ground state.", "Learned potentials relaxed some other structures of this formula and put them higher, and DFT didn't calculate them, so one may still be lower."]}, "run_times": {"this_property": ["r²SCAN single point with electric field gradients (33 atoms, 90 k-points): 46 s on 16 vCPUs (Intel Xeon)."]}}